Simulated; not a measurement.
{"formula": "ZnO", "space_group": "P6_3mc", "property": "Raman spectrum", "method": {"name": "harmonic modes at Γ, from force constants, Born charges and Raman tensors by perturbation theory in r²SCAN, with Placzek's formula for a powder's areas at 532 nm and 300 K, off resonance", "program": "The DFT code, with our own scripts for the modes, their symmetries and their areas", "known_error": "In our tests on 40 insulators, half of 110 measured Raman lines were met within 1.4%, and nine in ten within 7%; the line of largest area was the one that is measured strongest in 8 of 10 crystals (whose spectra we took from memory), and no efficiency was set against a measured one."}, "notes": ["Strongest means of largest area. Widths aren't calculated, and a narrow line may stand taller.", "Only a few kinds of bond are examined in naming a mode's motion, so it may also stretch others.", "Polar modes are given at their transverse frequencies, with only the Raman area that is scattered within about 15 cm⁻¹ of those. Their longitudinal and oblique waves scatter at other frequencies, and are left out of the lines, the total and the shares.", "The remaining notes are on the crystal's structure and ground state.", "A crystal with this formula and space group has been made, but this one began from another, predicted structure, and needn't have the same arrangement of atoms.", "The gap of an oxide of Zn, Cd, In or tetravalent Sn in r²SCAN is often half the real one."], "caution": "Some of these results are doubtful; see the notes after them.", "values": {"lines_allowed_by_symmetry": 10, "strongest_line_cm-1": 69, "strongest_line_percent_of_area": 46, "strongest_line_efficiency_1e-9_per_cm_per_sr": 33, "total_efficiency_1e-9_per_cm_per_sr": 72, "lines": [{"frequency_cm-1": 66, "symmetry": "E2", "area_percent_of_strongest": 70, "kinetic_energy_and_motion": "Zn 84%, O 16%"}, {"frequency_cm-1": 69, "symmetry": "E2", "area_percent_of_strongest": 100, "kinetic_energy_and_motion": "Zn 84%, O 16%"}, {"frequency_cm-1": 89, "symmetry": "E1", "area_percent_of_strongest": 3, "kinetic_energy_and_motion": "Zn 86%"}, {"frequency_cm-1": 261, "symmetry": "A1", "area_percent_of_strongest": 3, "kinetic_energy_and_motion": "Zn 99%"}, {"frequency_cm-1": 384, "symmetry": "A1", "area_percent_of_strongest": 8, "kinetic_energy_and_motion": "O 80%, Zn 20%; stretches Zn–O"}, {"frequency_cm-1": 394, "symmetry": "E1", "area_percent_of_strongest": 4, "kinetic_energy_and_motion": "O 80%, Zn 20%; stretches Zn–O"}, {"frequency_cm-1": 410, "symmetry": "E2", "area_percent_of_strongest": 5, "kinetic_energy_and_motion": "O 84%, Zn 16%; stretches Zn–O"}, {"frequency_cm-1": 414, "symmetry": "E2", "area_percent_of_strongest": 24, "kinetic_energy_and_motion": "O 84%, Zn 16%; stretches Zn–O"}, {"frequency_cm-1": 429, "symmetry": "E1", "area_percent_of_strongest": "<1", "kinetic_energy_and_motion": "O 86%; stretches Zn–O"}, {"frequency_cm-1": 549, "symmetry": "A1", "area_percent_of_strongest": "<1", "kinetic_energy_and_motion": "O 99%; stretches Zn–O"}], "optical_modes_by_where_symmetry_allows_them": {"Raman": "4E2", "Raman and infrared": "3A1 + 3E1", "neither Raman nor infrared": "4B1"}, "mean_electronic_permittivity": 4.44}, "measured": ["Measured on ZnO (wurtzite, P63mc): electronic permittivity 4 (averaged).", "Measured on ZnO (2H, P63mc): electronic permittivity 3.72."], "structure": {"cell": {"a": 3.226, "c": 10.473}, "sites": [["Zn", "2a", 0, 0, 0], ["Zn", "2b", "1/3", "2/3", 0.2502], ["O", "2a", 0, 0, 0.1887], ["O", "2b", "1/3", "2/3", 0.4385]], "relaxed_in": "r²SCAN", "starting_structure": "a calculated one from the Open Quantum Materials Database"}, "ground_state": {"method": "r²SCAN", "program": "dft", "energy_above_hull_meV_per_atom": 0, "magnetic_order": "none"}, "notes_on_the_results": {"notes": ["The line at 66 cm⁻¹ is 70% as strong as the strongest, so the calculation's error could make them change places.", "For the three strongest lines, the sites with at least 15% of the kinetic energy are: Zn1 (57%) and Zn2 (27%) in the E2 line at 69 cm⁻¹; Zn2 (57%) and Zn1 (27%) in the E2 line at 66 cm⁻¹; O1 (67%) and O2 (17%) in the E2 line at 414 cm⁻¹. An element's sites are numbered in the structure's order.", "With a least direct gap of only 1.18 eV in r²SCAN, the Raman strengths are rough, and in our test a gap of 1.2 eV gave ZnO the wrong strongest line. They grow fast as a gap narrows, so any error in the gap shows in them, and a laser of 2.33 eV that is near the real gap, or above it, gives other strengths, by resonance.", "A separate calculation of its harmonic spectrum, by frozen waves, found no imaginary mode at its own wavevectors."]}, "run_times": {"this_property": ["r²SCAN DFPT Γ-point phonons, permittivity and Born charges with their ground state (8 atoms, 300 k-points, 1,125-point k-mesh for the density and further k-points of its own for the field's response): 44 s on 16 vCPUs (AMD EPYC).", "r²SCAN DFPT Raman tensors and χ⁽²⁾ with their ground state (8 atoms, 147 k-points, 676-point k-mesh for the density and further k-points of its own for the field's response): 2.4 min on 16 vCPUs (AMD EPYC).", "Together these used 51 vCPU-minutes."]}}